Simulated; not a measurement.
{"formula": "RbKSb2S4", "space_group": "C2", "property": "Bader charges", "method": {"name": "r²SCAN+rVV10, with Bader's analysis of the density", "program": "our DFT code", "known_error": "In our tests on over 100 crystals, our DFT code's and VASP's mean charges of an element differed by 0.01 e in the median, and by about 0.3 e at most, in perchlorates, where our DFT code's match a calculation with all the electrons."}, "notes": ["A Bader charge is not an oxidation state: in a salt it's usually smaller, and in an alloy it also counts how the atoms share the space.", "Our own script averages the atoms' charges, and gives any maximum of the density on a bond between two like atoms of a non-metal or metalloid to those atoms.", "The values leave out spin–orbit coupling.", "The remaining notes are on the crystal's structure and ground state.", "The gap in r²SCAN+rVV10 is typically 20 to 30% too narrow, by our tests."], "values": {"mean_charges_e": {"Rb": 0.81, "K": 0.83, "Sb": 1.19, "S": -1.0}, "mean_basin_volumes_Å3": {"Rb": 27.4, "K": 22.4, "Sb": 28.4, "S": 33.8}}, "structure": {"cell": {"a": 8.987, "b": 9.176, "c": 6.865, "beta": 121.41}, "sites": [["Rb", "2a", 0, 0, 0], ["K", "2b", 0, 0.7151, 0.5], ["Sb", "2a", 0, 0.4516, 0], ["Sb", "2b", 0, 0.2652, 0.5], ["S", "4c", 0.1989, 0.4299, 0.4675], ["S", "4c", 0.2003, 0.2869, 0.9709]], "relaxed_in": "r²SCAN+rVV10", "starting_structure": "a calculated one from the Open Quantum Materials Database"}, "ground_state": {"method": "r²SCAN+rVV10", "program": "our DFT code", "energy_above_hull_meV_per_atom": 12, "magnetic_order": "none"}, "run_times": {"this_property": ["Our DFT code, r²SCAN+rVV10 single point with Bader charges (8 atoms, 175 k-points): 36 s on 4 vCPUs (Intel Xeon)."]}}